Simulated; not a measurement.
{"formula": "Na5Cr3F14", "space_group": "P2_1/c", "property": "a calculation that gave no result", "of": {"calculation": "magnetocrystalline anisotropy", "settings": {"functional": "r2SCAN", "self-consistent": false}}, "method": {"name": "magnetocrystalline anisotropy, for the crystal as relaxed in r²SCAN+U (U = 1 eV on Cr)", "program": "dft"}, "notes": ["The remaining notes are on the crystal's structure and ground state.", "In our tests on five chlorides and bromides, the gap in r²SCAN with a U was up to 1.5 eV too narrow. We have tested no fluoride, whose gap may be several eV too narrow.", "r²SCAN+U can choose the wrong magnetic order, or give one to a crystal that really has none."], "caution": "The crystal's structure or ground state is in some doubt; see the notes after the results.", "structure": {"cell": {"a": 7.242, "b": 7.169, "c": 12.626, "beta": 124.38}, "sites": [["Na", "2a", 0, 0, 0], ["Na", "4e", 0.0101, 0.2314, 0.7361], ["Na", "4e", 0.4903, 0.6907, 0.2498], ["Cr", "2b", 0.5, 0, 0], ["Cr", "2c", 0, 0, 0.5], ["Cr", "2d", 0.5, 0, 0.5], ["F", "4e", 0.1052, 0.6601, 0.1431], ["F", "4e", 0.1491, 0.2097, 0.6086], ["F", "4e", 0.1819, 0.5038, 0.3842], ["F", "4e", 0.255, 0.5847, 0.0035], ["F", "4e", 0.3028, 0.0522, 0.3234], ["F", "4e", 0.4554, 0.5674, 0.63], ["F", "4e", 0.4811, 0.2478, 0.5495]], "relaxed_in": "r²SCAN+U (U = 1 eV on Cr)", "starting_structure": "a measured one from the Crystallography Open Database"}, "ground_state": {"method": "r²SCAN+U", "program": "dft", "energy_above_hull_meV_per_atom": 6, "magnetic_order": "antiferromagnetic", "kind_of_order_is_decided_in_this_method": false}, "notes_on_the_results": {"notes": ["The anisotropy is not settled, since the spins' response to spin–orbit coupling comes out unstable. An unstable response may be the method's fault, or the calculated collinear order may be no minimum.", "The remaining notes are on the crystal's structure and ground state.", "The magnetic order is undecided, since the lowest states are too close to rank with confidence.", "The gap depends on the order: in r²SCAN+U and on the same k-points, another state, with a net moment of 3.0 μB per formula unit, has a gap that is 0.06 eV narrower."]}, "run_times": {"this_calculation": ["r²SCAN single point with force-theorem magnetic anisotropy, stopped by an error, 3 runs (44 atoms, 24 k-points, spin-polarised): 2.3 to 3.8 min each on 16 vCPUs (AMD EPYC), summing to 8.6 min."]}}